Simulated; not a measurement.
{"formula": "Y3IrSe2", "space_group": "Fddd", "property": "Mössbauer parameters", "of": {"nucleus": "193Ir"}, "method": {"name": "r²SCAN", "program": "dft", "known_error": "These runs use's own PAW data, which differ from the ground state's."}, "notes": ["Spin–orbit coupling is left out, which can move the gradients at and beside Ir. In our tests it moved some heavy elements' by next to nothing, and Bi's in Bi₂Se₃ by over half."], "structure": {"origin_choice": 2, "cell": {"a": 8.301, "b": 11.635, "c": 24.321}, "sites": [["Y", "16e", 0.353, 0.125, 0.125], ["Y", "32h", 0.1129, 0.364, 0.2126], ["Ir", "16g", 0.125, 0.125, 0.0416], ["Se", "16g", 0.125, 0.125, 0.3785], ["Se", "16g", 0.125, 0.125, 0.5446]], "relaxed_in": "r²SCAN", "starting_structure": "a calculated one from the Alexandria database"}, "values": {"sites": {"Ir": {"isomer_shift_mm_per_s": 3.35, "quadrupole_splitting_mm_per_s": -0.77, "Vzz_1e21_V_per_m2": -5.01, "asymmetry": 0.15, "Vzz_axis": "along b (towards a neighbouring Y)"}}}, "ground_state": {"method": "r²SCAN", "program": "dft", "energy_above_hull_meV_per_atom": 20, "magnetic_order": "none"}, "notes_on_the_results": {"notes": ["The parameters are for atoms at rest. Velocities are for the γ ray of 73 keV. The splitting has the sign of eQVzz, for the ground level's tabulated quadrupole moment Q of +751 mb (Stone, IAEA, INDC(NDS)-0833, 2021).", "At Ir, a coarser mesh of k-points changes the quadrupole splitting by 0.08 mm/s.", "By Löwdin's projections in the DFT code, Ir's d orbitals hold 8.24 electrons, and dxy + dx²−y² − (dxz + dyz)/2 − dz² is −0.01, with z along the axis of Vzz. These counts move charge from anions to cations, so they compare only between sites with like neighbours, and to about 0.03 electron. A positive imbalance makes Vzz more positive, but uneven p orbitals, which aren't counted, often outweigh it.", "The isomer shift is against Ir metal, from the density at the nucleus by a straight line that is fitted to the measured shifts of 7 sites. So few sites make the known error itself unsure, and five of them are complex ions, which we calculated in salts of our own choice."]}, "run_times": {"this_property": ["r²SCAN single point with electric field gradients (24 atoms, 320 k-points): 45 s on 16 vCPUs (Intel Xeon).", "r²SCAN single point with electric field gradients on a coarser k-mesh as a check (24 atoms, 144 k-points): 2.7 min on 4 vCPUs (Intel Xeon).", "r²SCAN single point (24 atoms, 144 k-points): 48 s on 16 vCPUs (Intel Xeon).", "Together these used 35 vCPU-minutes."]}}